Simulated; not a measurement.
{"material": "amorphous Zr₆₉Y₃₁ oxide", "nominal_atomic_percent": {"O": 64.85, "Y": 10.9, "Zr": 24.25}, "how_its_cells_were_made": "The learned potential PET-MAD-S 1.6 cooled 6 melts of about 99 atoms (starting temperature 4000 to 4400 K) at 88 to 790 K/ps, with its pressure corrected to DFT's, to 45% of their starting temperature, and then to 300 K in a few ps. VASP, in r²SCAN+rVV10 without spin, then relaxed each glass's atoms and volume at 0 K. Springs kept the hot anions from pairing. So fast a quench leaves more disorder than a real glass has, and the composition may really crystallise or unmix.", "remarks": ["Some of these results are doubtful; see the notes after them."], "cell": "Number 1 of 5. One cell's values scatter about the glass's.", "atoms_in_the_cell": {"O": 63, "Y": 10, "Zr": 24}, "structure": {"method": "A learned potential's quench, last relaxed in r²SCAN+rVV10 by our DFT code.", "cubic_cell_side_angstrom": 10.695, "positions_angstrom": {"O": [[6.55, 9.33, 3.18], [2.15, 6.46, 1.5], [5.35, 6.43, 4.36], [1.16, 7.54, 8.68], [2.43, 9.01, 2.68], [6.58, 2.43, 10.65], [9.05, 8.62, 7.78], [3.31, 0.09, 9.45], [10.34, 7.15, 0.7], [9.97, 3.65, 8.57], [7.61, 0.56, 1.74], [1.94, 1.72, 4.02], [1.37, 9.14, 0.18], [9.15, 3.97, 0.26], [3.44, 1.43, 6.21], [9.74, 7.88, 3.53], [5.06, 3.01, 8.42], [2.06, 0.76, 1.23], [9.38, 4.54, 6.21], [6.59, 2.21, 4.59], [4.85, 5.5, 2.1], [5.92, 0.42, 8.56], [5.35, 7.11, 8.37], [8.81, 1.26, 9.74], [3.11, 4.05, 3.58], [6.29, 8.88, 6.8], [5.22, 0.18, 0.52], [0.18, 10.2, 8.82], [0.84, 4.31, 4.91], [5.15, 2.73, 2.54], [4.1, 5.5, 10.11], [8.78, 6.54, 9.49], [2.54, 5.42, 6.82], [9.0, 2.54, 3.42], [6.78, 5.29, 10.45], [7.87, 7.41, 5.35], [7.56, 4.73, 4.57], [1.06, 9.48, 5.43], [10.24, 1.84, 1.34], [4.6, 8.24, 1.68], [6.62, 8.91, 9.75], [1.47, 3.61, 1.54], [1.76, 6.78, 3.85], [3.6, 8.31, 9.92], [7.21, 4.24, 2.04], [1.31, 4.96, 9.44], [9.92, 5.41, 2.75], [7.56, 7.43, 1.55], [8.77, 10.28, 4.13], [3.78, 2.9, 0.36], [10.6, 6.77, 6.06], [5.38, 10.59, 5.06], [7.79, 2.21, 7.18], [1.29, 2.96, 7.08], [4.02, 0.41, 2.84], [9.0, 9.58, 0.16], [9.95, 1.49, 5.71], [6.83, 5.0, 7.52], [3.25, 9.08, 7.21], [10.51, 9.94, 2.17], [0.92, 1.76, 9.69], [4.68, 3.8, 5.71], [3.87, 8.31, 4.74]], "Y": [[5.61, 1.72, 6.56], [2.03, 7.46, 5.99], [7.73, 3.65, 8.92], [9.65, 9.0, 5.67], [4.68, 5.06, 7.74], [7.46, 7.05, 7.67], [10.2, 1.55, 7.87], [3.03, 10.44, 4.84], [10.52, 0.99, 3.63], [5.68, 7.21, 0.09]], "Zr": [[5.44, 4.12, 0.78], [3.06, 2.29, 2.26], [8.45, 2.89, 5.38], [5.7, 4.39, 3.92], [2.63, 3.16, 5.52], [7.26, 0.1, 10.3], [8.3, 2.57, 1.54], [3.39, 9.86, 1.02], [5.06, 9.16, 8.33], [0.13, 0.26, 0.25], [9.19, 5.98, 4.67], [9.92, 8.19, 9.51], [1.23, 4.89, 3.09], [5.97, 8.42, 4.89], [2.38, 6.47, 10.2], [2.02, 9.42, 8.77], [4.58, 1.61, 9.77], [8.47, 9.2, 2.4], [0.73, 8.04, 2.27], [0.4, 3.44, 10.46], [3.75, 7.08, 3.02], [0.49, 4.76, 7.22], [5.97, 0.69, 3.26], [8.64, 5.9, 0.91]]}}, "density": {"method": "The volume that VASP's r²SCAN+rVV10 gave after the learned potential's quench.", "known_error": "It was 4% from the measured density (root mean square) in 45 oxide glasses and dense films.", "g_per_cm3": 5.55}, "thermal_conductivity": {"method": "Calculated by the harmonic theory of Allen and Feldman, in r²SCAN+rVV10 without spin, by our plane-wave PAW DFT code. That relaxed the cell's atoms again at its volume, to 0.003 eV/Å, and found its force constants by perturbation theory, at 500 eV and Γ. They were interpolated to 4×4×4 wavevectors, with the long-ranged forces of the Born charges. A mode's diffusivity sums its couplings to the others by the heat flux, and we gave that sum's delta function a Gaussian's standard deviation of 1.2 meV, which is four spacings of the lower half of the modes. The modes have Bose–Einstein statistics, and the structure is frozen at every temperature. Anharmonicity, the long free paths of sound waves, any electrons' heat and a film's interfaces are left out.", "known_error": "It usually reads low, and it failed its check on films. For about 55 bulk oxide glasses at room temperature, it gave a median 0.8 of the measured value, and 0.65 to 1.1 for eight in ten. About a quarter of those were measured as diffusivities, which we multiplied by our own heat capacities. For 19 oxide and nitride films the median was 0.8 too, but that range was 0.5 to 1.6, and it predicted the changes between one laboratory's films no better than assuming none. In–Zn and In–Ga–Zn oxides read 0.45 to 0.75, and no oxide of Hf or Zr could be checked. Other temperatures are nearly unchecked, and the cold values can be much lower still, as Si₃N₄'s was at 100 K.", "at_300_k_w_per_m_k": 1.01, "along_x_y_and_z_at_300_k_w_per_m_k": [1.05, 1.05, 0.946], "by_temperature_w_per_m_k": {"100 K": 0.499, "150 K": 0.705, "200 K": 0.849, "250 K": 0.947, "300 K": 1.01, "400 K": 1.1, "500 K": 1.14, "600 K": 1.17}}, "dielectric_response": {"method": "Perturbation theory in r²SCAN+rVV10 by our DFT code, on a shifted 2×2×2 mesh, with the ions' part from the harmonic modes at Γ. One soft mode can dominate that part in a cell.", "known_error": "These weren't themselves checked against measurements. In 356 oxide cells both constants were a median 2% above those of a method in VASP, whose static constant erred by about 25% against measured oxides. That one was 1.6 to 1.8 times too high for five of nine films with much La or Zr, and only 0.4 to 0.6 of the four highest measured constants, those of Nb₂O₅, SrTa₂O₆, LaLuO₃ and a bismuth borate.", "electronic_dielectric_constant": 4.58, "static_dielectric_constant": 23.5, "mean_born_charges_e": {"O": -2.53, "Y": 3.9, "Zr": 5.02}}, "notes_on_the_results": {"remarks": ["1 of the 6 melts showed Bragg peaks at first, and ended amorphous only when cooled again, faster.", "1 of the 6 melts ended with crystallites or stacked layers, and is left out."]}, "run_times": ["r²SCAN+rVV10 relaxation, perturbation theory with a field and Allen–Feldman sums in our DFT code (97 atoms): 512 s on 16 vCPUs (AMD EPYC)."]}